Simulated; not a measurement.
{"property": "capture of carriers at a defect's level", "host": "Hf₀.₅Zr₀.₅O₂ in hafnia's polar orthorhombic form, with Hf and Zr in alternate (001) planes", "formula": "HfZrO4", "space_group": "Pc", "defect": "Ga on a site of Hf", "symbol": "Ga_Hf", "level": "(-1/-2)", "series": ["Capture at the levels of Ga_Hf in Hf₀.₅Zr₀.₅O₂ in hafnia's polar orthorhombic form, with Hf and Zr in alternate (001) planes", "Capture at the (-1/-2) level of Ga_Hf in Hf₀.₅Zr₀.₅O₂ in hafnia's polar orthorhombic form, with Hf and Zr in alternate (001) planes, alone and with a neighbouring defect", "Capture at the (-1/-2) level of defects on a site of Hf in Hf₀.₅Zr₀.₅O₂ in hafnia's polar orthorhombic form, with Hf and Zr in alternate (001) planes", "Capture at the (-1/-2) level of Ga on a cation's site, in several hosts"], "method": "Every value is calculated by DFT, and not measured, in our plane-wave PAW DFT code. Each is under its method's name: the screened hybrid HSE06; DD-r²SCAN, which is r²SCAN with a share of 1/ε∞ = 0.205 of unscreened exact exchange; the middle-range hybrid HISS; or plain r²SCAN, whose gap is too narrow. The cell has 144 sites, on r²SCAN's lattice, with one mean-value k-point and smooth cutoffs centred on 510 eV (HSE06 and HISS) and 540 eV (DD-r²SCAN and r²SCAN). Each charge's start came from a search of many sites, shapes and spins in r²SCAN and HSE06, on an earlier build. HSE06 relaxed those starts. To find two states that a downhill path joins, one charge's structure is then given the other charge and relaxed. Each method relaxed both states at those spins, and followed each along the line through the minima, with closed shells kept unpolarised. Lower electronic states were searched for at both minima's structures, and not at the other points. The points take a looser SCF tolerance than the default, which moved a test's energy by under 0.2 meV. Where the carrier leaves its orbital on the defect, the difference of the two curves is extended as a straight line. Levels have Kumagai and Oba's correction (Phys. Rev. B 89, 195205), and count from that method's own band edges. The ions beyond the cell are added, as a second vibration that a point charge displaces, to the relaxation energies, Huang–Rhys factors, light, barriers and cross-sections. Cross-sections follow Alkauskas, Yan and Van de Walle (Phys. Rev. B 90, 075202), on each method's anharmonic curves. All take HSE06's electron–phonon coupling with the bands within 26 meV of the edge, uncorrected for the cell's charge, and a point charge's Sommerfeld factor at HSE06's harmonic mean mass. That analysis is by our own code. There is no spin–orbit coupling, dispersion term, vibrational entropy or narrowing of the gap by vibrations.", "lab_check": {"result": "This kind missed most of the marks that were set before it was compared with measurements. Only its levels passed. The figures are HSE06's, mostly for Si, Ge and GaN, and no gate oxide or silicon nitride was checked.", "levels": "Passed in HSE06 and DD-r²SCAN, and missed in the other two. 55 of 57 were found, and missed by 0.13 eV on average (10% of the gap), and by up to 0.67. DD-r²SCAN's missed by 0.13, HISS's by 0.18 and r²SCAN's by 0.28. Differences within a host missed by 0.14 eV, which is 90% of their mean size, though those over 0.2 eV had the right sign in 93% of pairs. The only three in oxides (Ga₂O₃ and ZnO) were all about 0.4 eV too shallow (34 to 71% of their depth). HSE06's gaps of GaN and AlN are 8% too narrow, and the other hybrids' 5 to 16% too wide. Oxides' gaps may be further off.", "relaxation_energies": "Missed. 20 were too large by 0.17 eV on average (53% of the measured mean), as an offset and not a factor, and the other hybrids' were larger still. In GaN about 0.07 eV of that comes from how the measured ones are defined. Changes within a host were good to 28%, and those over 0.1 eV had the right sign in 96% of pairs. Ten phonon energies were 37% too low, largely as they leave out the ions beyond the cell.", "light": "Missed. All 16 energies were too low, by 0.45 eV on average (17%; DD-r²SCAN's missed by 12% and HISS's by 11%) and by up to 1.3 in ZnO, though changes over 0.2 eV within a host all had the right sign. Ten widths in GaN were within 11% on average, but their order was unreliable.", "cross_sections": "Missed badly. 30 of 44 got a value. The 16 that release under three times their relaxation energy were off by a median factor of 10, and by up to 10⁵. The other 14 were off by a median factor of about 6,000, and by up to 10¹⁰ or more, nearly all too low, as were all 7 at attractive centres.", "barriers": "Missed. The cross-sections' own had a value for only 11, which missed by 0.02 eV on average, or as much as their size. Of the 16 classical barriers on the curves, 8 were under 0.1 eV, and the rest were 0.12 to 2.3 eV. So a high barrier or a small cross-section here doesn't show that the real capture is slow."}, "known_error": "A random sample, of 69 levels of 25 defects, was repeated in HSE06 in a cell about twice as large, at one k-point. In gaps over 2 eV the levels moved by 0.3% of the gap on average, the relaxation energies by 1.5% of their mean and the barriers by 5% of theirs. In narrower gaps those were 1.3%, 7% and 27%, the last mostly in a few cases. Cross-sections typically moved under twofold, but at worst by over 10⁵ (in Ge). By the later, fuller set of those repeats, about one in nine distances between the minima, and one in seven Huang–Rhys factors, moved by 10% or more. Searching 26 crossings in all coordinates changed their barriers by about 20% of their mean, and lowered 5 by over 0.1 eV. In a small cell, VASP's HSE06 repeated 172 sums of the two relaxation energies to 0.3% of their mean in the wider gaps, and to 0.5% in the narrower. In one more it ended in another electronic state, and was 55% higher. A barrier that rests on an extended curve is rough. Searching 61 defects again, with three times the random moves, found a lower state at 7 of their 183 stable charges (4%).", "definitions": "Q is the mass-weighted distance along the straight line from the higher charge's minimum (x = 0) to the lower's (x = 1). A charge's relaxation energy is its energy at the other's structure above its own minimum. Its phonon energy is from the cell's curvature along Q about that minimum, and its Huang–Rhys factor counts the phonons in its relaxation. A barrier on the curves is the least classical energy at which the two states meet, with the carrier at its band's edge. Tunnelling or a crossing off the line can make a real activation energy far lower, and a repulsive centre's field adds to it. Marcus's is (released − λ)²/4λ, for the mean relaxation energy λ, where the two are within twofold. A capture is inverted if it releases more than the final charge's relaxation energy. Light's energies are vertical ones, between the level and that band's edge. They're given where they lie in the gap and both charges keep the carrier on the defect, and don't show that it glows. A width is at half height, for a Gaussian. It takes one vibration along the line for all those in the cell, and so is narrower than they would give wherever soft and stiff ones both take part. A cross-section is for direct capture by many phonons alone, into one final structure, and is the coefficient over √(3kT/m), with the density-of-states mass. It leaves out capture through excited or hydrogen-like states, other vibrations, Auger capture and light, so a real one can be far larger. The carrier is taken to be in its band, though many oxides trap holes by themselves. A host's atom between the sites, with an empty site beside it, has sometimes just swung aside by about 1 Å, with its bonds whole. A small v is a vacancy.", "notes_with_values_in_HSE06_unless_they_name_another_method": ["In this host HSE06 traps a hole with no defect, about 0.35 eV from its band's edge. So a defect binds one only by as much as its level is deeper than that.", "Some of these results are doubtful; see the notes after them."], "band_gap_eV": {"HSE06": 5.62, "DD-r²SCAN": 6.33, "HISS": 6.49, "r²SCAN": 4.47}, "level_above_valence_band_eV": {"HSE06": 5.46, "DD-r²SCAN": 5.9, "HISS": 6.2, "r²SCAN": 4.62}, "distance_between_the_minima_u½Å": {"HSE06": 3.36, "DD-r²SCAN": 3.65, "HISS": 3.71, "r²SCAN": 3.16}, "longest_move_of_an_atom_Å": {"HSE06": 0.46, "DD-r²SCAN": 0.5, "HISS": 0.5, "r²SCAN": 0.45}, "part_of_each_relaxation_energy_from_ions_beyond_the_cell_eV": 0.29, "states": [{"charge": -1, "net_spin_μB": 0, "structure_in_HSE06": "One Ga lies on a 7-fold site of Hf, with 6 O at 1.94 to 2.26 Å.", "relaxation_energy_eV": {"HSE06": 1.38, "DD-r²SCAN": 1.51, "HISS": 1.6, "r²SCAN": 1.16}, "phonon_energy_meV": {"HSE06": 35, "DD-r²SCAN": 35, "HISS": 36, "r²SCAN": 33}, "Huang_Rhys_factor": {"HSE06": 35.0, "DD-r²SCAN": 38.0, "HISS": 40.0, "r²SCAN": 30.0}}, {"charge": -2, "net_spin_μB": 1, "structure_in_HSE06": "One Ga lies 0.30 Å from a 7-fold site of Hf, with 5 O at 1.95 to 2.45 Å.", "relaxation_is_a_rough_one_from_an_extended_curve_in": "HSE06, DD-r²SCAN, HISS and r²SCAN", "relaxation_energy_eV": {"HSE06": 1.13, "DD-r²SCAN": 1.16, "HISS": 1.36, "r²SCAN": 0.95}, "phonon_energy_meV": {"HSE06": 28, "DD-r²SCAN": 29, "HISS": 30, "r²SCAN": 25}, "Huang_Rhys_factor": {"HSE06": 33.0, "DD-r²SCAN": 34.0, "HISS": 40.0, "r²SCAN": 30.0}}], "electron_capture": {"reaction": "Ga_Hf(-1) + e⁻ → Ga_Hf(-2)", "centre": "repulsive", "energy_released_eV": {"HSE06": 0.16, "DD-r²SCAN": 0.43, "HISS": 0.3, "r²SCAN": -0.16}, "barrier_rests_on_an_extended_curve_in": "HSE06, DD-r²SCAN, HISS and r²SCAN", "Marcus's_barrier_eV": {"HSE06": 0.24, "DD-r²SCAN": 0.15, "HISS": 0.24, "r²SCAN": 0.35}, "absorbed_light_that_frees_the_carrier_eV": {"HSE06": 1.55, "DD-r²SCAN": 1.94, "HISS": 1.9, "r²SCAN": 1.0}, "direct_multiphonon_cross_section_at_300_K_cm²": {"HSE06": 1.2e-20, "DD-r²SCAN": 5.4e-19, "HISS": 6.1e-21, "r²SCAN": 9.2e-23}, "its_range_among_the_hybrids_in_decades": 1.9, "in_HSE06": {"coupling_eV_per_u½Å": 0.019, "coupling_taken_at": "Ga_Hf(-2)", "Sommerfeld_factor_at_300_K": 0.015, "coefficient_at_300_K_cm³_per_s": 1e-13, "cross_section_cm²": {"150 K": 9e-24, "450 K": 2.5e-19}, "its_activation_energy_near_300_K_eV": 0.22}}, "hole_capture": {"reaction": "Ga_Hf(-2) + h⁺ → Ga_Hf(-1)", "centre": "attractive", "energy_released_eV": {"HSE06": 5.46, "DD-r²SCAN": 5.9, "HISS": 6.2, "r²SCAN": 4.62}, "barrier_on_the_curves_eV": {"HSE06": "over 2.5", "DD-r²SCAN": "over 2.5", "HISS": "over 2.5", "r²SCAN": "over 2.5"}, "Marcus's_barrier_eV": {"HSE06": "over 2.5", "DD-r²SCAN": "over 2.5", "HISS": "over 2.5", "r²SCAN": "over 2.5"}, "emitted_light_eV": {"HSE06": 4.07, "DD-r²SCAN": 4.39, "HISS": 4.6, "r²SCAN": 3.47}, "its_width_at_0_K_eV": {"HSE06": 0.52, "DD-r²SCAN": 0.52, "HISS": 0.53, "r²SCAN": 0.49}, "doubts_on_the_cross_section": "In HSE06 the capture releases over three times its relaxation energy, where one vibration gives far too little, and other routes usually take over. An attractive centre often captures much faster through its hydrogen-like states.", "direct_multiphonon_cross_section_at_300_K_cm²": {"HSE06": "under 1e-24", "DD-r²SCAN": "under 1e-24", "HISS": "under 1e-24", "r²SCAN": "under 1e-24"}, "in_HSE06": {"coupling_eV_per_u½Å": 0.052, "coupling_taken_at": "Ga_Hf(-2)", "Sommerfeld_factor_at_300_K": 18.0}}, "agreement_between_methods": {"the_level_lies": {"in the gap's upper half": "HSE06, DD-r²SCAN and HISS", "outside the gap": "r²SCAN"}, "the_lower_barrier_on_the_curves_is": {"the electron's": "HSE06, DD-r²SCAN, HISS and r²SCAN"}, "the_electron's_capture_is": {"not inverted": "HSE06, DD-r²SCAN, HISS and r²SCAN"}, "the_hole's_capture_is": {"inverted": "HSE06, DD-r²SCAN, HISS and r²SCAN"}, "range_of_λ_among_the_hybrids_as_percent_of_its_mean": 17}, "atoms_in_HSE06": {"orbital_that_takes_the_carrier": "By Löwdin's projections at x = 0.5 and one k-point, which can make like atoms differ, it has 42% on Ga1 (mostly s), and 8% on the half of the atoms that is furthest from the defect.", "bonds_and_near_distances_that_change_most_Å_from_-1_to_-2": ["O5–Ga1 2.097 → 2.671", "O3–Ga1 2.036 → 2.284", "Hf1–O5 2.314 → 2.089", "O6–Ga1 2.256 → 2.448", "Zr1–O3 2.355 → 2.166", "O8–Hf2 2.285 → 2.192"], "columns": "atom | place at x = 0, in Å from the defect's middle | move to x = 1, in Å | moments at x = 0 and 1, in μB | Bader charges likewise", "nearest_atoms": ["Ga1 | 0.00 0.00 0.00 | -0.08 0.14 0.00 | 0.00 0.46 | 2.04 1.50", "O1 | -0.99 1.45 -0.83 | 0.00 0.21 0.01 | 0.00 0.07 | -1.36 -1.36", "O2 | 0.44 0.89 1.70 | 0.00 0.01 0.06 | 0.00 0.03 | -1.35 -1.35", "O3 | -1.40 -1.08 1.01 | -0.17 -0.06 0.15 | 0.00 0.05 | -1.36 -1.35", "O4 | 1.63 0.93 -0.85 | 0.04 -0.01 -0.04 | 0.00 0.05 | -1.36 -1.36", "O5 | 0.84 -1.39 -1.32 | 0.30 -0.30 -0.19 | 0.00 0.04 | -1.37 -1.37", "O6 | 1.21 -1.49 1.19 | 0.00 -0.07 0.02 | 0.00 0.03 | -1.36 -1.36", "O7 | -1.86 -1.29 -1.53 | 0.03 0.00 0.02 | 0.00 0.03 | -1.33 -1.34", "Hf1 | 2.50 -2.46 -0.11 | 0.02 0.00 -0.03 | 0.00 0.02 | 2.77 2.77", "Zr1 | -3.05 -0.12 2.40 | 0.00 -0.03 0.00 | 0.00 0.02 | 2.73 2.72", "O8 | 3.55 -1.13 -1.38 | 0.10 0.05 0.00 | 0.00 0.00 | -1.39 -1.39", "Hf2 | 5.17 -0.12 -0.12 | 0.01 -0.01 -0.01 | 0.00 0.00 | 2.78 2.77"]}, "curves_in_HSE06": {"columns": "x | Q in u½Å | the cell's energy in eV above its own minimum, of Ga_Hf(-1) | of Ga_Hf(-2). Brackets mark a point that the curve leaves out, as one charge's electrons are changing their state there or before it, and a dash one that wasn't obtained.", "points": ["-0.91 | -3.05 | 2.670 | (2.953)", "-0.73 | -2.44 | 1.460 | (1.754)", "-0.52 | -1.76 | 0.651 | (0.955)", "-0.32 | -1.08 | 0.212 | (0.526)", "0.00 | 0.00 | 0.000 | (0.323)", "0.25 | 0.84 | 0.090 | (0.369)", "0.50 | 1.68 | 0.321 | 0.223", "0.75 | 2.52 | 0.660 | 0.064", "1.00 | 3.36 | 1.096 | 0.000", "1.38 | 4.64 | 1.944 | 0.167", "1.71 | 5.76 | 2.891 | 0.607", "2.07 | 6.98 | 4.152 | 1.403", "2.45 | 8.25 | 5.764 | 2.606"]}, "host_crystal": {"primitive_cell_Å": ["0.0000 5.0511 0.0000", "-0.0077 0.0000 5.0781", "5.2654 0.0000 -0.0080"], "supercell_matrix": [[-2, 1, -1], [1, -2, -1], [-1, -2, 1]], "nearest_image_Å": 12.5, "means_over_directions_in_r²SCAN": {"optical_permittivity": 4.88, "static_permittivity": 23.6, "mean_longitudinal_optical_phonon_meV": 83}, "masses_of_one_band_and_valley_in_HSE06": {"electron": {"density_of_states": 1.8, "harmonic_mean": 1.8}, "hole": {"density_of_states": 2.5, "harmonic_mean": 1.7}}}, "notes_on_the_results": {"notes_with_values_in_HSE06_unless_they_name_another_method": ["Ga_Hf(-2) is never the lowest charge (a negative U), by at least 0.14 eV: -1 and -3 are equal at 5.32 eV from the valence band's edge.", "In r²SCAN the level lies outside the gap, so one of the two charges would give up its carrier to a band.", "With no defect, this host traps electrons in HSE06, and this level is little deeper than that, if at all. "]}, "run_times": ["HSE06 relaxation and search for lower electronic states in our DFT code, 3 runs (144 atoms): 27 to 34 s each on one H100.", "HSE06 in our DFT code: both charges' relaxations, the points of both curves, and the searches for lower electronic states (144 atoms): 207 s on one H100.", "HSE06 relaxation of the perfect supercell, and band edges in the primitive cell, in our DFT code (144 atoms): 24 s on one H200.", "HSE06 electron–phonon couplings with the band edges in our DFT code (144 atoms): 99 s on one H100.", "DD-r²SCAN in our DFT code: both charges' relaxations, the points of both curves, and the searches for lower electronic states (144 atoms): 270 s on one H100.", "DD-r²SCAN relaxation of the perfect supercell, and band edges in the primitive cell, in our DFT code (144 atoms): 24 s on one H200.", "HISS in our DFT code: both charges' relaxations, the points of both curves, and the searches for lower electronic states (144 atoms): 282 s on one H100.", "HISS relaxation of the perfect supercell, and band edges in the primitive cell, in our DFT code (144 atoms): 34 s on one H200.", "r²SCAN in our DFT code: both charges' relaxations, the points of both curves, and the searches for lower electronic states (144 atoms): 1,329 s on 32 vCPUs (AMD EPYC 9755).", "r²SCAN relaxation of the perfect supercell, and band edges in the primitive cell, in our DFT code (144 atoms): 17 s on 32 vCPUs (AMD EPYC)."]}